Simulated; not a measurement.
{"molecule": "RuH2(PF3)2", "what": "How dihydridobis(trifluorophosphine)ruthenium ionises, takes up an electron and breaks into ions, in the gas", "formula": "H2F6P2Ru", "ligands": {"PF3": "trifluorophosphine"}, "about": "Each species is calculated as one molecule in vacuum, in its lowest form found. Molecules are chosen to fill series, and some have never been made.", "series": ["The ions of RuHₙ(PF3)2, in the gas", "The ions of RuH2(PF3)ₙ, in the gas", "Ions by the loss of H from RuH2(PF3)ₙ, in the gas", "Ions by the loss of PF3 from RuHₙ(PF3)2, in the gas", "Ions by the loss of PF3 from RuH2(PF3)ₙ, in the gas"], "method": {"program": "PySCF 2.15.1, with density fitting. Our own code converges most of its orbitals, by direct minimisation, moves the atoms, and does some of its sums in a faster order.", "structures": "Relaxed in ωB97X-D3(BJ) and def2-TZVP (def2-SVP on C and H past 12 atoms), with core potentials beyond Kr, and with diffuse s and p functions for an anion. Differences of its forces gave the harmonic vibrations. Hirshfeld's charges and spins rest on spherical, spin-restricted Hartree–Fock atoms in their ground configurations, with fractional fillings.", "search": "A neutral's shapes, conformers and spins were searched with the learned potential OrbMol-v2, and then with DFT. Each ion was relaxed in its likely spins, first in def2-SVP, from the neutral's structure, from forms that the potential proposed and, with up to 8 atoms, from stretched and bent ones. It's the lowest form that any start reached, even if its bonds changed. Other isomers weren't searched for, and may lie lower.", "energies": "Differences of single points on those structures, with all electrons and scalar relativity (X2C), in x2c-TZVPPall with diffuse s, p and d functions (on H, x2c-TZVPall with a diffuse s). Each electronic state is the lowest found in ωB97X-D3(BJ), and the other methods start from it. Open shells are unrestricted, and so is a singlet where that was found to lower it. The main method is ωB97M-V, whose VV10 term is added after convergence, and B2GP-PLYP is a double hybrid. Each species has the spin that is lowest in ωB97M-V, unless all three other functionals put another lower. PBE0, and r²SCAN more so, tend to spread a hole or an extra electron too widely, which makes such ions too stable. An anion counts only if it holds its electron, in ωB97M-V and at its own structure, since the energy of one that doesn't depends on the basis.", "shared_terms": "Every method's value includes the same spin–orbit shift, from two-component X2C with Boettger's screening, in a split-valence basis, with 30% exact and 70% non-collinear Slater exchange, whose spin part is scaled where a transition metal's spin would otherwise change. In tests that scaling itself lowered a state by up to 0.14 eV (2% of an ionisation energy), and which states had it isn't recorded. The shift can also miss much of a degenerate level's lowering, which matters most in small radicals of heavy metals. Adiabatic values and thresholds are for 0 K, with the same unscaled zero-point energies. Vertical ones have none. An affinity is positive where the anion lies below the neutral.", "neutrals_whose_search_was_refined_in_PBE0-D3(BJ)_in_dft": ["PF3"]}, "checks_against_measurements": ["On 24 measured vertical ionisation energies of transition metals' compounds (d⁰ and d¹⁰ halides and oxides, metallocenes and two carbonyls), ωB97M-V is off by a mean of 0.22 eV (2.3%), which passes the limit of 5% that was set beforehand, as do its trends. It had no case like this one, so this counts as unchecked.", "On 23 measured adiabatic ionisation energies of transition metals' compounds (small oxides, carbonyls, Cp compounds and three monofluorides), ωB97M-V is off by a mean of 0.22 eV (2.9%), which passes the limit of 5% that was set beforehand, as do its trends. It had no case like this one, so this counts as unchecked.", "On 36 measured adiabatic electron affinities of transition metals' compounds (mostly oxides and carbonyls, with only two halides), ωB97M-V is off by a mean of 0.20 eV (9.8%), which passes the limit of 12% that was set beforehand, as do its trends. It had no case like this one, so this counts as unchecked.", "On 14 measured vertical detachment energies (two thirds of them of metal halides' closed-shell anions), ωB97M-V is off by a mean of 0.13 eV (2.7%), but that is too few to judge. It gave no value for 1 more. Its mean signed error is -2.0%, and its largest is 0.22 eV. Its differences between related molecules are 17% off, and 5 of the 5 that are clearly not zero have the right sign. The other methods' mean errors are PBE0-D3(BJ) 11.1% on 14, r²SCAN-D4 15.0% on 14, B2GP-PLYP-D3(BJ) 5.4% on 14, CCSD(T) 1.2% on 14.", "On 16 measured thresholds of dissociative ionisation (of halomethanes, three hydrides and three carbonyls), ωB97M-V is off by a mean of 0.25 eV (2.1%), which passes the limit of 3% that was set beforehand, as do its trends. It had no case like this one, so this counts as unchecked.", "Vertical affinities and the other thresholds have no check of their own."], "check_of_the_search": "120 of these molecules, of up to 25 atoms, were drawn at random and calculated again from other starts, with twice the search. Of 63 main-group ones, 59 kept their ionisation energies and adiabatic affinity within 0.05 eV (about 0.5% of an ionisation energy), and in 1 a value changed by over 0.2 eV or only one search found the ion. Of 57 with a transition metal, 54 kept their ionisation energies and adiabatic affinity within 0.05 eV (about 0.5% of an ionisation energy), and in none a value changed by over 0.2 eV or only one search found the ion.", "check_in_a_second_code": "Psi4 1.11 repeated ωB97M-V's single points for 56 small molecules drawn at random, from its own first guess and with no search for the electronic state. Of 99 adiabatic ionisation energies and affinities, 88 agree within 0.02 eV (about 0.2% of an ionisation energy, or 1% of an affinity), and 9 differ by over 0.1 eV. In 8 of those Psi4's total energies are the higher, as they would be if it stopped in a higher state. The median difference is 0.3 meV. ", "doubts": ["Some of these results are doubtful; see the notes after them."], "ionisation": {"vertical_ionisation_energy": {"eV": {"ωB97M-V": 8.98, "PBE0-D3(BJ)": 8.95, "r²SCAN-D4": 8.94, "B2GP-PLYP-D3(BJ)": 9.15}, "agreement": "They agree on its sign, and span 0.21 eV (2% of ωB97M-V's).", "of_which_eV": {"spin–orbit": -0.01}}, "adiabatic_ionisation_energy": {"the_ion_is": "rearranged", "eV": {"ωB97M-V": 8.17, "PBE0-D3(BJ)": 8.17, "r²SCAN-D4": 8.27, "B2GP-PLYP-D3(BJ)": 8.4}, "agreement": "They agree on its sign, and span 0.23 eV (3% of ωB97M-V's).", "of_which_eV": {"zero-point": -0.01, "spin–orbit": 0.0}}, "the_ion's_relaxation_from_the_neutral's_structure_in_ωB97M-V_eV": -0.81, "the_orbital_that_is_emptied_in_ωB97M-V": {"percent_on": {"Ru 4d": 99}, "rms_radius_Å": 1.1, "without_that_electron_it_is_a": "doublet"}, "notes": ["RuH2(PF3)2⁺ has 1 new H–H contact at a bonding distance (0.99 Å).", "A spectrum is unlikely to show the adiabatic value, since that form is so unlike the neutral, and a barrier may lie between them."]}, "attachment": {"vertical_electron_affinity": {"eV": {"ωB97M-V": 0.97, "PBE0-D3(BJ)": 1.04, "r²SCAN-D4": 1.09, "B2GP-PLYP-D3(BJ)": 1.08}, "agreement": "They agree on its sign, and span 0.12 eV (12% of ωB97M-V's).", "of_which_eV": {"spin–orbit": 0.02}}, "adiabatic_electron_affinity": {"eV": {"ωB97M-V": 1.99, "PBE0-D3(BJ)": 2.02, "r²SCAN-D4": 2.1, "B2GP-PLYP-D3(BJ)": 2.1}, "agreement": "They agree on its sign, and span 0.11 eV (6% of ωB97M-V's).", "of_which_eV": {"zero-point": 0.1, "spin–orbit": 0.0}}, "anion's_vertical_detachment_energy": {"eV": {"ωB97M-V": 4.07, "PBE0-D3(BJ)": 4.12, "r²SCAN-D4": 4.14, "B2GP-PLYP-D3(BJ)": 4.49}, "agreement": "They agree on its sign, and span 0.42 eV (10% of ωB97M-V's).", "of_which_eV": {"spin–orbit": -0.05}}, "the_ion's_relaxation_from_the_neutral's_structure_in_ωB97M-V_eV": -0.93, "the_extra_electron's_orbital_in_the_relaxed_anion_in_ωB97M-V": {"percent_on": {"Ru 4d": 74, "Ru 5s": 15, "H 1s": 7}, "rms_radius_Å": 1.3, "note": "One of the two states is a broken-symmetry singlet, which can make this orbital too local.", "without_that_electron_it_is_a": "singlet"}}, "breaking": {"a_threshold_is": "The least energy that an electron has to bring, for two parts at rest in their lowest forms. An ion can appear later than that, since no barrier or rate of breaking is calculated, and attachment happens only at the molecule's resonances, which aren't calculated either. A negative threshold means that the step gives out energy. To break a bond into neutrals or an ion pair, an electron usually has to excite the molecule first, which can take several eV more than the energy given. Only the breaks that are listed were calculated, and another, such as one within a ligand or the loss of H2 or HX, may need less.", "breaks": [{"parts": [{"species": "RuH(PF3)2", "name": "hydridobis(trifluorophosphine)ruthenium", "spins": {"RuH(PF3)2": "doublet", "RuH(PF3)2⁺": "singlet", "RuH(PF3)2⁻": "singlet"}, "in_ωB97M-V_eV": {"adiabatic ionisation energy": 7.11, "adiabatic electron affinity": 2.16}}, {"species": "H", "name": "hydrogen atom", "spins": {"H": "doublet", "H⁺": "singlet", "H⁻": "singlet"}, "in_ωB97M-V_eV": {"adiabatic ionisation energy": 13.45, "adiabatic electron affinity": 0.76}}], "thresholds": [{"bond dissociation energy at 0 K": "RuH2(PF3)2 → RuH(PF3)2 + H", "eV": {"ωB97M-V": 3.0, "PBE0-D3(BJ)": 2.86, "r²SCAN-D4": 2.87, "B2GP-PLYP-D3(BJ)": 2.88}, "agreement": "They agree on its sign, and span 0.14 eV (5% of ωB97M-V's).", "of_which_eV": {"zero-point": -0.22, "spin–orbit": 0.0}}, {"dissociative ionisation": "e⁻ + RuH2(PF3)2 → RuH(PF3)2⁺ + H + 2 e⁻", "eV": {"ωB97M-V": 10.11, "PBE0-D3(BJ)": 9.99, "r²SCAN-D4": 9.98, "B2GP-PLYP-D3(BJ)": 10.02}, "agreement": "They agree on its sign, and span 0.13 eV (1% of ωB97M-V's).", "of_which_eV": {"zero-point": -0.16, "spin–orbit": 0.0}, "dissociation_energy_of_RuH2(PF3)2⁺_into_these_in_ωB97M-V_eV": 1.94}, {"dissociative ionisation": "e⁻ + RuH2(PF3)2 → RuH(PF3)2 + H⁺ + 2 e⁻", "eV": {"ωB97M-V": 16.45, "PBE0-D3(BJ)": 16.49, "r²SCAN-D4": 16.47, "B2GP-PLYP-D3(BJ)": 16.46}, "agreement": "They agree on its sign, and span 0.04 eV (0% of ωB97M-V's).", "of_which_eV": {"zero-point": -0.22, "spin–orbit": 0.0}, "dissociation_energy_of_RuH2(PF3)2⁺_into_these_in_ωB97M-V_eV": 8.28}, {"dissociative attachment": "e⁻ + RuH2(PF3)2 → RuH(PF3)2⁻ + H", "eV": {"ωB97M-V": 0.84, "PBE0-D3(BJ)": 0.72, "r²SCAN-D4": 0.69, "B2GP-PLYP-D3(BJ)": 0.43}, "agreement": "They agree on its sign, and span 0.41 eV (49% of ωB97M-V's).", "of_which_eV": {"zero-point": -0.27, "spin–orbit": 0.0}, "dissociation_energy_of_RuH2(PF3)2⁻_into_these_in_ωB97M-V_eV": 2.83}, {"dissociative attachment": "e⁻ + RuH2(PF3)2 → RuH(PF3)2 + H⁻", "eV": {"ωB97M-V": 2.24, "PBE0-D3(BJ)": 2.27, "r²SCAN-D4": 2.19, "B2GP-PLYP-D3(BJ)": 2.37}, "agreement": "They agree on its sign, and span 0.18 eV (8% of ωB97M-V's).", "of_which_eV": {"zero-point": -0.22, "spin–orbit": 0.0}, "dissociation_energy_of_RuH2(PF3)2⁻_into_these_in_ωB97M-V_eV": 4.23}, {"ion pair": "e⁻ + RuH2(PF3)2 → RuH(PF3)2⁺ + H⁻ + e⁻", "eV": {"ωB97M-V": 9.35, "PBE0-D3(BJ)": 9.41, "r²SCAN-D4": 9.3, "B2GP-PLYP-D3(BJ)": 9.51}, "agreement": "They agree on its sign, and span 0.21 eV (2% of ωB97M-V's).", "of_which_eV": {"zero-point": -0.16, "spin–orbit": 0.0}}]}, {"parts": [{"species": "RuH2(PF3)", "name": "dihydrido(trifluorophosphine)ruthenium", "spins": {"RuH2(PF3)": "singlet"}, "notes": ["Its ions weren't calculated here."]}, {"species": "PF3", "name": "phosphorus trifluoride", "spins": {"PF3": "singlet", "PF3⁺": "doublet", "PF3⁻": "doublet"}, "in_ωB97M-V_eV": {"adiabatic ionisation energy": 11.4, "adiabatic electron affinity": -0.36}}], "thresholds": [{"bond dissociation energy at 0 K": "RuH2(PF3)2 → RuH2(PF3) + PF3", "eV": {"ωB97M-V": 1.62, "PBE0-D3(BJ)": 1.76, "r²SCAN-D4": 1.77, "B2GP-PLYP-D3(BJ)": 1.77}, "agreement": "They agree on its sign, and span 0.15 eV (9% of ωB97M-V's).", "of_which_eV": {"zero-point": -0.07, "spin–orbit": 0.0}}, {"dissociative ionisation": "e⁻ + RuH2(PF3)2 → RuH2(PF3) + PF3⁺ + 2 e⁻", "eV": {"ωB97M-V": 13.02, "PBE0-D3(BJ)": 12.94, "r²SCAN-D4": 12.79, "B2GP-PLYP-D3(BJ)": 13.02}, "agreement": "They agree on its sign, and span 0.23 eV (2% of ωB97M-V's).", "of_which_eV": {"zero-point": -0.04, "spin–orbit": 0.0}, "dissociation_energy_of_RuH2(PF3)2⁺_into_these_in_ωB97M-V_eV": 4.84}, {"dissociative attachment": "e⁻ + RuH2(PF3)2 → RuH2(PF3) + PF3⁻", "eV": {"ωB97M-V": 1.98, "PBE0-D3(BJ)": 1.96, "r²SCAN-D4": 1.93, "B2GP-PLYP-D3(BJ)": 2.11}, "agreement": "They agree on its sign, and span 0.18 eV (9% of ωB97M-V's).", "of_which_eV": {"zero-point": -0.15, "spin–orbit": 0.0}, "dissociation_energy_of_RuH2(PF3)2⁻_into_these_in_ωB97M-V_eV": 3.97}]}], "notes": ["Some or all of the channels that give an ion of RuH2(PF3) are missing here, and they may need much less than those given."]}, "structures": [{"species": "RuH2(PF3)2", "spin": "singlet", "spins_relaxed": ["singlet", "triplet", "quintet"], "starts_relaxed": {"by the learned potential": 30, "by DFT": 8}, "in_ωB97X-D3(BJ)": {"parts": [{"part": "Ru", "count": 1, "Hirshfeld_charge_e": 0.14}, {"part": "H", "count": 2, "distances_Å": {"Ru–H": 1.555}, "Hirshfeld_charge_e": -0.06}, {"part": "PF3", "count": 2, "distances_Å": {"Ru–P": 2.191}, "Hirshfeld_charge_e": -0.01}], "angles_degrees": {"H–Ru–H": [92], "H–Ru–P": [80], "P–Ru–P": [152]}, "zero_point_energy_eV": 1.018, "atoms_Å": "Ru 0.000 0.000 0.000; H 1.436 0.428 0.417; H -0.170 1.260 -0.896; F 0.396 -0.999 -3.123; P 1.112 -0.654 -1.770; F 2.111 0.401 -2.332; F 2.100 -1.872 -1.727; F -0.212 1.222 3.059; P -0.485 1.484 1.536; F 0.305 2.821 1.414; F -1.921 2.102 1.673"}}, {"species": "RuH2(PF3)2⁺", "spin": "doublet", "⟨S²⟩_in_ωB97M-V": 0.75, "spins_relaxed": ["doublet", "quartet"], "starts_relaxed": {"by the learned potential": 28, "by DFT": 4}, "in_ωB97X-D3(BJ)": {"parts": [{"part": "Ru", "count": 1, "Hirshfeld_charge_e": 0.4, "Hirshfeld_spin": 0.97}, {"part": "H", "count": 2, "distances_Å": {"Ru–H": 1.604}, "Hirshfeld_charge_e": 0.05, "Hirshfeld_spin": 0.01}, {"part": "PF3", "count": 2, "distances_Å": {"Ru–P": 2.31}, "Hirshfeld_charge_e": 0.26, "Hirshfeld_spin": 0.01}], "angles_degrees": {"H–Ru–H": [36], "H–Ru–P": [87], "P–Ru–P": [173]}, "zero_point_energy_eV": 1.011, "atoms_Å": "Ru 0.000 0.000 0.000; H 1.485 -0.548 0.258; H 0.935 -0.777 1.046; F 1.092 3.122 0.132; P 0.681 1.948 1.038; F -0.321 2.626 1.990; F 1.917 1.809 1.941; F 0.556 -3.170 -0.594; P -0.464 -2.068 -0.921; F -0.532 -2.156 -2.456; F -1.787 -2.740 -0.514"}}, {"species": "RuH2(PF3)2⁻", "spin": "doublet", "⟨S²⟩_in_ωB97M-V": 0.75, "spins_relaxed": ["doublet", "quartet"], "starts_relaxed": {"by the learned potential": 24, "by DFT": 4}, "in_ωB97X-D3(BJ)": {"parts": [{"part": "Ru", "count": 1, "Hirshfeld_charge_e": -0.06, "Hirshfeld_spin": 0.98}, {"part": "H", "count": 2, "distances_Å": {"Ru–H": 1.682}, "Hirshfeld_charge_e": -0.19, "Hirshfeld_spin": 0.0}, {"part": "PF3", "count": 2, "distances_Å": {"Ru–P": 2.145}, "Hirshfeld_charge_e": -0.28, "Hirshfeld_spin": 0.01}], "angles_degrees": {"H–Ru–H": [83], "H–Ru–P": [86, 170], "P–Ru–P": [104]}, "zero_point_energy_eV": 0.919, "atoms_Å": "Ru 0.000 0.000 0.000; H -0.227 -0.446 -1.606; H -1.596 0.518 -0.128; F 2.248 -2.292 -0.613; P 1.992 -0.768 -0.205; F 3.080 -0.776 0.964; F 2.996 -0.169 -1.295; F -1.131 0.073 3.063; P -0.079 0.688 2.030; F -0.432 2.208 2.371; F 1.145 0.620 3.054"}}], "notes_on_the_results": {"doubts": ["In ωB97M-V, RuH2(PF3)2 at the anion's structure is a mixture of spins (⟨S²⟩ is 0.28, against 0.00 for a pure singlet), and no energy is corrected for that."]}, "run_times": ["search over shapes, conformers and spins, with the learned potential OrbMol-v2, 3 runs (7 to 11 atoms): 20 to 37 s each on 4 vCPUs (AMD EPYC, Intel Xeon).", "ωB97X-D3(BJ) relaxations of a neutral species, with its vibrations, and its single points in four functionals and with spin–orbit coupling, and its ions at that structure, its Hartree–Fock orbitals and its dipole in small fields, in PySCF, 2 runs (10 to 11 atoms): 2,493 to 3,282 s each on 8 vCPUs (AMD EPYC).", "search over the ions' shapes, conformers and spins, with the learned potential OrbMol-v2, 3 runs (4 to 11 atoms): 19 to 44 s each on 4 vCPUs (AMD EPYC, Intel Xeon).", "ωB97X-D3(BJ) relaxations of a cation, with its vibrations, and its single points in four functionals and with spin–orbit coupling, in PySCF, 2 runs (10 to 11 atoms): 1,273 to 2,344 s each on 8 vCPUs (AMD EPYC).", "ωB97X-D3(BJ) relaxations of an anion, with its vibrations, and its single points in four functionals and with spin–orbit coupling, in PySCF, 2 runs (10 to 11 atoms): 2,487 to 3,028 s each on 8 vCPUs (AMD EPYC).", "ωB97X-D3(BJ) relaxations of a neutral species, with its vibrations, and its single points in four functionals and with spin–orbit coupling, and its ions at that structure, its Hartree–Fock orbitals and its dipole in small fields, in PySCF, 2 runs (1 to 4 atoms): 6 to 63 s each on 4 vCPUs (AMD EPYC).", "ωB97X-D3(BJ) relaxations of a cation, with its vibrations, and its single points in four functionals and with spin–orbit coupling, in PySCF, 2 runs (1 to 4 atoms): 4 to 135 s each on 4 vCPUs (AMD EPYC).", "ωB97X-D3(BJ) relaxations of an anion, with its vibrations, and its single points in four functionals and with spin–orbit coupling, in PySCF, 2 runs (1 to 4 atoms): 4 to 226 s each on 4 vCPUs (AMD EPYC).", "ωB97X-D3(BJ) relaxations of a neutral species, with its vibrations, and its single points in four functionals and with spin–orbit coupling, in PySCF (7 atoms): 1,766 s on 4 vCPUs (AMD EPYC).", "a repeat of two charges' ωB97M-V single points, for the orbital between them, in PySCF (11 atoms): 394 s on 8 vCPUs (Intel Xeon)."]}